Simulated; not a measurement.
{"step": "NH3* + I* → NH2* + HI*", "face": "β-Mo₂N(001)", "about": "Part of a network of reactions for the thermal atomic layer deposition of Mo2N on itself. The slab was cut from the crystal at rev-vdW-DF2's lattice (a = 4.244, c = 7.987 Å), and is 10.3 Å thick, with its lowest 67% of atoms held and Mo and N outermost. In rev-vdW-DF2 it had the lowest surface energy of 12 endings with the film's own formula, of 8 low-index faces that aren't polar, each in its smallest cell. In rev-vdW-DF2's tests of this slab with Cl, CO and an adatom, a finer k-mesh than the energies' moved an energy of adsorption by up to 0.03 eV (1.3%), a wider cell (where the site was the same) by 0.01 eV (0.4%), and more held layers by 0.01 eV (0.6%), where the percentages are of those energies' mean size. In rev-vdW-DF2 3.5% of the bulk crystal's phonon modes are imaginary, down to 125i cm⁻¹, so it may distort, though this slab didn't. By that functional's static energies this ending would take up more N wherever the film is stable, so a lone fragment here binds to a face that would probably be partly covered. Vibrations are taken on a rigid slab, so by the reduced mass the stretch of a bond to one of its N, other than H's, can be a quarter or more too low. The film is taken to be this form of the crystal, though it may grow in another, or be amorphous.", "method": "Plane-wave PAW DFT in our DFT code. rev-vdW-DF2 made the structures and vibrations, from starts that learned potentials proposed, and r²SCAN+rVV10, optB88-vdW and RPBE are single points on those structures. optB88-vdW is close kin to rev-vdW-DF2, so their agreement shows little, and RPBE has no dispersion, so it binds large fragments too weakly. A star marks what is adsorbed. Each fragment is alone in its cell on a clean face, where a film that grows is crowded and rough. Energies are electronic, with no zero-point energy unless they say so. The slab is Mo72N36, with its lowest 72 atoms held, in a cell of 1.08 nm² by 27.5 Å, with a dipole correction. Its k-mesh is 2×2 shifted for structures and 3×3 shifted for energies, which are extrapolated from a Gaussian smearing of 0.2 eV. Each energy had a search for lower electronic states. rev-vdW-DF2's also tested for a magnet, and the other methods have spin only where it found one. Wavenumbers are with the slab held still, so by the reduced mass the stretch of a bond to one of its atoms is too low, by up to about half where that atom is much the lighter. Reactants and products are each at their lowest found, and apart, from runs that aren't among those timed here. Atoms count as bonded within 1.22 times the sum of their covalent radii plus 0.1 Å, and hollows of different stacking aren't told apart.", "search": "The learned potential PET-MAD began 18 scans and 40 guesses with the bonds half made, and refined the lowest, which it also tried at 24 other places. Another learned potential climbed from 32 copies of the lowest tops. DFT tried 4 of the lowest paths, and a lower one may exist. Moves between sites and conformers are taken to be faster than the step. One calculator jumped between all these structures, which is the likely cause of any warning on its trajectory's energy.", "known_errors": ["Against 15 barriers of small molecules on Ru, Rh, Ir and NiAl, derived from measurements (three are those of functionals that match molecular beams, one of them RPBE), the mean absolute error was 0.41 eV (46% of the mean size) in rev-vdW-DF2, 0.50 (55%) in r²SCAN+rVV10, 0.35 (39%) in optB88-vdW and 0.16 (18%) in RPBE. On average rev-vdW-DF2 put the 7 from the gas 0.56 eV (77%) too low, the 5 splittings on the surface 0.29 eV (31%) too low and the 3 recombinations 0.28 eV (22%) too high. In rev-vdW-DF2, 29 differences between them of over 0.2 eV (0.87 on average) were 58% off, and 86% had the right sign. So rev-vdW-DF2 missed our pass mark (0.2 eV and 25%, with differences under 50% off and 85% right in sign). RPBE met it. Trends between faces are barely tested. No measured case had a halogen, a precursor or a large ligand, or was on Mo or a silicide.", "A random 162 steps were searched again on PET-MAD alone, about three times as hard and from another seed. In rev-vdW-DF2 its top was over 0.1 eV lower (about 14% of a typical barrier) in 24, and that much higher in 11. Only 10 of the lower ones were converged saddles that lead to the products, and those were at most 0.5 eV lower.", "As a test of the program alone, VASP made r²SCAN+rVV10 single points on the same structures for 1099 steps of smaller fragments without spin. Its barriers differed from our DFT code's by a mean 0.004 eV (0.6% of their mean size), and by at most 0.03."], "outcome": "The top is a saddle that was converged on DFT's forces, with a negative curvature along its mode. DFT relaxations from its two sides gave the structures before and after it. Those could stop at 0.05 eV/Å, so either may be a shelf and no true minimum.", "top_above_the_reactants_eV": {"rev-vdW-DF2": 2.42, "r²SCAN+rVV10": 2.54, "optB88-vdW": 2.37, "RPBE": 2.27, "range": "0.27 eV, 11% of their mean size (0.17 eV without RPBE)"}, "reaction_energy_eV": {"rev-vdW-DF2": 2.1, "r²SCAN+rVV10": 2.25, "optB88-vdW": 2.09, "RPBE": 2.11, "range": "0.16 eV, 7% of their mean size (0.16 eV without RPBE)", "signs": "agree"}, "rates": {"about": "By transition-state theory, at kT/h over the highest in free energy of the top and the two sides, with no tunnelling, diffusion or count of equivalent paths. Where two fragments meet, a constant is per site, and is to be multiplied by both coverages. The adsorbate's atoms vibrate harmonically on a rigid slab, with imaginary modes and those under 50 cm⁻¹ raised to that, which understates the entropy of what is loosely bound.", "°C": [200, 300, 400], "forward": {"rev-vdW-DF2_zero_point_change_to_the_top_eV": -0.21, "rev-vdW-DF2_prefactor_over_the_top_at_300_°C_per_s": "1.7e+12", "log10_rate_constant_per_s": {"rev-vdW-DF2": [-11.4, -7.2, -4.3], "r²SCAN+rVV10": [-12.7, -8.3, -5.2], "optB88-vdW": [-10.9, -6.8, -3.9], "RPBE": [-9.8, -5.9, -3.2], "range": [2.9, 2.4, 2.0], "range_without_RPBE": [1.8, 1.5, 1.3]}}, "backward": {"rev-vdW-DF2_zero_point_change_to_the_top_eV": -0.02, "rev-vdW-DF2_prefactor_over_the_top_at_300_°C_per_s": "1.1e+13", "log10_rate_constant_per_s": {"rev-vdW-DF2": [9.7, 10.3, 10.8], "r²SCAN+rVV10": [10.1, 10.6, 11.0], "optB88-vdW": [10.2, 10.7, 11.1], "RPBE": [11.4, 11.8, 12.0], "range": [1.7, 1.5, 1.2], "range_without_RPBE": [0.5, 0.4, 0.3]}}}, "in_rev-vdW-DF2": {"apart": {"NH3*": "N to 1 Mo", "I*": "I to 4 Mo", "HI*": "I to 2 Mo", "NH2*": "N to 2 Mo"}, "along_the_path": {"before": {"eV_against_the_top_on_the_structures_mesh": -2.43, "parting_N1–H4_Å": 1.02, "forming_H4–I5_Å": 3.79, "bonded": "N to 1 Mo; I to 4 Mo"}, "top": {"eV_against_the_top_on_the_structures_mesh": 0.0, "parting_N1–H4_Å": 2.58, "forming_H4–I5_Å": 1.69, "bonded": "N to 1 Mo; I to 1 Mo"}, "after": {"eV_against_the_top_on_the_structures_mesh": -0.04, "parting_N1–H4_Å": 3.79, "forming_H4–I5_Å": 1.77, "bonded": "N to 1 Mo; I to 3 Mo"}}, "at_the_top": {"bonds_to_the_slab_Å": {"N1–Mo(s)": [2.0], "I5–Mo(s)": [2.83]}, "own_bonds_Å": {"N1–H2": 1.02, "N1–H3": 1.02, "H4–I5": 1.69}, "bader_charge_e": -0.48, "bader_charges_e": {"N1": -1.14, "H2": 0.34, "H3": 0.35, "H4": -0.06, "I5": 0.03}, "work_function_eV": {"clean": 4.15, "with_it": 3.76}, "d_band_centre_of_the_bonded_atoms_when_clean_eV": -0.3, "largest_move_of_a_slab_atom_Å": 0.12, "wavenumbers_cm-1": "158i 36 64 95 121 177 412 445 488 535 646 1487 1781 3379 3481", "structure_Å": "N1 0.00 0.00 1.83; H2 0.36 0.77 2.39; H3 -0.70 -0.53 2.36; H4 2.18 -0.58 3.09; I5 3.60 0.11 2.49; Mo(s) 0.23 -0.16 -0.16; Mo(s) 3.29 -0.14 -0.32"}}, "doubts": ["Some of these results are doubtful; see the notes after them."], "notes_on_the_results": {"doubts": ["NH3* had the program's warning on its electronic state: density in vacuum."]}, "run_times": ["a search for a fragment's poses with the learned potential PET-MAD (112 atoms): 133 s on 16 vCPUs (AMD EPYC).", "a search for a step's saddles with the learned potential PET-MAD (113 atoms): 2,768 s on 16 vCPUs (AMD EPYC).", "rev-vdW-DF2 search for a saddle and its ends in our DFT code, with the learned potential PET-MAD choosing the steps, 2 runs (113 atoms): 1,261 to 1,983 s each on 16 vCPUs (AMD EPYC).", "rev-vdW-DF2 relaxation of a slab in our DFT code (108 atoms): 56 s on 16 vCPUs (AMD EPYC).", "rev-vdW-DF2 single point on a slab in our DFT code, with a search for lower electronic states, 3 runs (108 to 113 atoms): 31 to 1,487 s each on 16 vCPUs (AMD EPYC, Intel Xeon).", "r²SCAN+rVV10 single point on a slab in our DFT code, with a search for lower electronic states, 2 runs (108 to 113 atoms): 227 to 242 s each on 16 vCPUs (AMD EPYC).", "optB88-vdW single point on a slab in our DFT code, with a search for lower electronic states, 2 runs (108 to 113 atoms): 95 to 100 s each on 16 vCPUs (AMD EPYC, Intel Xeon).", "RPBE single point on a slab in our DFT code, with a search for lower electronic states, 2 runs (108 to 113 atoms): 75 to 122 s each on 16 vCPUs (AMD EPYC, Intel Xeon).", "searches for saddles and their ends with a learned potential, and not DFT (113 atoms): 29 s on one shared H100.", "rev-vdW-DF2 force constants of an adsorbate by finite differences in our DFT code (113 atoms): 1,947 s on 16 vCPUs (Intel Xeon)."]}